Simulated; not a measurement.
{"formula": "Mn2O(PO4)2", "space_group": "Pnma", "property": "electric field gradients and quadrupole couplings", "method": {"name": "r²SCAN+U (U = 1.7 eV on Mn)", "program": "dft", "known_error": "In our tests on 74 crystals, none a known magnet or with a U, 83 quadrupole couplings lay typically 10% from the measured ones, but small ones can be far off, and in four salts with nearly degenerate d orbitals Fe's Mössbauer splittings were mostly 1.6 to 3 times too large."}, "notes": ["The gradients are for atoms at rest. Vzz is the tensor's principal value of largest size. A coupling is the size of eQVzz/h, for the isotope's tabulated quadrupole moment Q (Stone, IAEA, INDC(NDS)-0833, 2021). A site's number counts its element's sites in the structure's order.", "The remaining notes are on the crystal's structure and ground state.", "In our tests on oxides, the gap in r²SCAN with a U missed measured ones by 0.5 eV on average, and was about as often too wide as too narrow.", "r²SCAN+U can choose the wrong magnetic order, or give one to a crystal that really has none."], "values": {"sites": {"Mn1": {"Vzz_1e21_V_per_m2": 7.83, "asymmetry": 0.72, "Vzz_axis": "at 89° to its shortest bond (to O)", "isotope": "55Mn", "quadrupole_coupling_size_MHz": 62.5, "highest_NQR_line_MHz": 17.3}, "Mn2": {"Vzz_1e21_V_per_m2": 0.93, "asymmetry": 0.71, "Vzz_axis": "at 88° to its shortest bond (to O)", "isotope": "55Mn", "quadrupole_coupling_size_MHz": 7.44, "highest_NQR_line_MHz": 2.07}, "P1": {"Vzz_1e21_V_per_m2": -2.0, "asymmetry": 0.25}, "P2": {"Vzz_1e21_V_per_m2": 4.37, "asymmetry": 0.06}, "O1": {"Vzz_1e21_V_per_m2": 11.7, "asymmetry": 0.1, "isotope": "17O", "quadrupole_coupling_size_MHz": 7.22, "highest_NQR_line_MHz": 2.16}, "O2": {"Vzz_1e21_V_per_m2": -13.1, "asymmetry": 0.02, "isotope": "17O", "quadrupole_coupling_size_MHz": 8.12, "highest_NQR_line_MHz": 2.43}, "O3": {"Vzz_1e21_V_per_m2": -10.5, "asymmetry": 0.67, "isotope": "17O", "quadrupole_coupling_size_MHz": 6.48, "highest_NQR_line_MHz": 1.81}, "O4": {"Vzz_1e21_V_per_m2": -10.6, "asymmetry": 0.67, "isotope": "17O", "quadrupole_coupling_size_MHz": 6.57, "highest_NQR_line_MHz": 1.83}, "O5": {"Vzz_1e21_V_per_m2": -12.2, "asymmetry": 0.4, "isotope": "17O", "quadrupole_coupling_size_MHz": 7.54, "highest_NQR_line_MHz": 2.19}, "O6": {"Vzz_1e21_V_per_m2": 10.4, "asymmetry": 0.31, "isotope": "17O", "quadrupole_coupling_size_MHz": 6.42, "highest_NQR_line_MHz": 1.89}, "O7": {"Vzz_1e21_V_per_m2": 10.8, "asymmetry": 0.34, "isotope": "17O", "quadrupole_coupling_size_MHz": 6.71, "highest_NQR_line_MHz": 1.97}}}, "structure": {"cell": {"a": 13.591, "b": 6.089, "c": 7.53}, "sites": [["Mn", "4a", 0, 0, 0], ["Mn", "4c", 0.1241, 0.25, 0.3496], ["P", "4c", 0.3059, 0.25, 0.4145], ["P", "4c", 0.438, 0.25, 0.8529], ["O", "4c", 0.0109, 0.25, 0.4987], ["O", "4c", 0.0362, 0.25, 0.1446], ["O", "4c", 0.2154, 0.25, 0.5404], ["O", "4c", 0.2486, 0.25, 0.2358], ["O", "4c", 0.4956, 0.25, 0.666], ["O", "8d", 0.1312, 0.543, 0.9376], ["O", "8d", 0.1289, 0.5525, 0.3456]], "relaxed_in": "r²SCAN+U (U = 1.7 eV on Mn)", "starting_structure": "a calculated one from the Materials Project"}, "ground_state": {"method": "r²SCAN+U", "program": "dft", "energy_above_hull_meV_per_atom": 69, "magnetic_order": "antiferromagnetic"}, "notes_on_the_results": {"notes": ["By Löwdin's projections, Mn1's d orbitals hold 4.90 electrons, and dxy + dx²−y² − (dxz + dyz)/2 − dz² is +0.10, with z along the axis of Vzz; Mn2's d orbitals hold 4.90 electrons, and dxy + dx²−y² − (dxz + dyz)/2 − dz² is −0.04, with z along the axis of Vzz. These counts move charge from anions to cations, so they compare only between sites with like neighbours, and to about 0.03 electron. A positive imbalance makes Vzz more positive, but uneven p orbitals, which aren't counted, often outweigh it.", "The gradients are those of the magnetic state, whose order, uneven filling of the orbitals or slight distortion can give a site a gradient or an asymmetry that the structure's symmetry forbids. Where it makes a site's atoms differ, the largest is given. Vzz runs from −13.1 to −12.3 at O2. An NQR line leaves out the hyperfine field of that order, which would split it."]}, "run_times": {"this_property": ["r²SCAN+U single point with electric field gradients (104 atoms, 32 k-points, spin-polarised): 5.0 min on 16 vCPUs (AMD EPYC).", "r²SCAN+U single point (104 atoms, 32 k-points, spin-polarised): 7.1 min on 16 vCPUs (AMD EPYC).", "Together these used 3.2 vCPU-hours."]}}